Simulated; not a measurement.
{"formula": "NaYRuH6", "space_group": "F-43m", "property": "effective masses", "method": {"name": "r²SCAN without spin–orbit coupling or phonons, as the bare bands' conductivity masses, averaged over each edge's carriers at 300 K", "program": "The DFT code and BoltzTraP2 26.3.1"}, "notes": ["The distance to the next band is the least at one k-point, among the states within 0.1 eV of the edge.", "Coordinates of k are in the reciprocal axes of the conventional cell.", "The remaining notes are on the crystal's structure and ground state.", "The gap in r²SCAN is typically 20 to 30% too narrow, by our tests."], "caution": "Some of these results are doubtful; see the notes after them.", "structure": {"cell": {"a": 6.994}, "sites": [["Na", "4a", 0, 0, 0], ["Y", "4b", 0.5, 0.5, 0.5], ["Ru", "4c", 0.25, 0.25, 0.25], ["H", "24g", 0.0075, 0.25, 0.25]], "relaxed_in": "r²SCAN", "starting_structure": "a calculated one, made by putting other elements into a structure from the Materials Project or the Crystallography Open Database and relaxing it with the learned potential PET-OMat"}, "values": {"electron_mass_mₑ": 0.68, "electron_density_of_states_mass_mₑ": 1.4, "effective_density_of_conduction_states_at_300_K_per_cm3": 4.1e+19, "conduction_bottom_at": "X", "distance_to_the_next_conduction_band_eV": 1.33, "hole_mass_mₑ": 27, "hole_density_of_states_mass_mₑ": 49, "effective_density_of_valence_states_at_300_K_per_cm3": 8.5e+21, "valence_top_at": "W", "distance_to_the_next_valence_band_eV": 0.0}, "ground_state": {"method": "r²SCAN", "program": "dft", "energy_above_hull_meV_per_atom": 0, "magnetic_order": "none"}, "notes_on_the_results": {"notes": ["HSE06 puts the valence top near k = (0.73, 0.73, 0), so the holes' masses may differ from these."], "on_the_method": {"known_error": "We have no test on bands as narrow as its holes', whose masses depend strongly on the functional, and whose real carriers often hop as small polarons."}}, "run_times": {"this_property": ["r²SCAN single point with band energies, 3 runs (9 atoms, 5×5×5 k-mesh): from 6 s (bands at 35 k-points) to 8 s (bands at 150 k-points) on 4 vCPUs (AMD EPYC), summing to 20 s.", "r²SCAN single point with band energies, 2 runs (9 atoms, 5×5×5 k-mesh, bands at 320 k-points): 8 to 9 s each on 16 vCPUs (AMD EPYC).", "BoltzTraP2, band interpolation and Boltzmann transport (9 atoms, 4 bands, 200 irreducible k-points): 9 s on 4 vCPUs (AMD EPYC).", "Together these used 6.5 vCPU-minutes."]}}